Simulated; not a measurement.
{"formula": "Nd5Tl3", "space_group": "I4/mcm", "property": "plasma frequency and Fermi velocity", "method": {"name": "r²SCAN", "program": "Our DFT code and BoltzTraP2 26.3.1", "known_error": "In our tests on 28 metals, its plasma frequencies missed the measured ones by 13% in the median and were mostly too high, most of all in the magnets Fe and FeSn, at 1.7 and 2.6 times the measured."}, "notes": ["BoltzTraP2 interpolated the bands from 357 irreducible k-points. The sums over the Fermi surface are at 300 K, without spin–orbit coupling. The plasma frequency is Drude's, unscreened. All electrons are taken to have one mean free path λ, which isn't calculated. Correlations that make electrons heavier are left out.", "These are the figures of the magnetic order that is given, and can change much with that order.", "The remaining notes are on the crystal's structure and ground state.", "Nd is calculated as trivalent, with its 4f electrons held in the core, so their moment and levels are left out. Its PAW file is pslibrary's, regenerated with an added f projector that was set by agreement with VASP.", "The ground state's values with spin–orbit coupling are our DFT code's without it, plus the changes that VASP finds in r²SCAN, since our DFT code can't add it with our PAW files that hold 4f electrons in the core."], "caution": "The crystal's structure or ground state is in some doubt; see the notes after the results.", "structure": {"cell": {"a": 12.576, "c": 6.301}, "sites": [["Nd", "4b", 0, 0.5, 0.25], ["Nd", "16k", 0.0861, 0.2171, 0], ["Tl", "4a", 0, 0, 0.25], ["Tl", "8h", 0.1599, 0.6599, 0]], "relaxed_in": "r²SCAN", "starting_structure": "a calculated one from the Materials Project"}, "values": {"plasma_frequency_eV": 1.95, "rms_fermi_velocity_1e5_m_per_s": 2.68, "resistivity_times_mean_free_path_1e-16_ohm_m2": 39.7, "lowest_plasma_frequency_eV": 1.38, "highest_plasma_frequency_eV": 2.75, "resistivity_times_mean_free_path_along_best_axis_1e-16_ohm_m2": 23.6, "resistivity_times_mean_free_path_along_worst_axis_1e-16_ohm_m2": 60.1, "spin_polarisation_of_current_percent": -20}, "ground_state": {"method": "r²SCAN", "program": "our DFT code", "energy_above_hull_meV_per_atom": 0, "magnetic_order_without_4f_moments": "ferromagnetic", "kind_of_order_is_decided_in_this_method": false}, "notes_on_the_results": {"notes": ["The plasma frequency is 1.38 eV in the ab plane and 2.75 along c, with a root mean square of 1.95.", "The resistivity times λ is 60.1 × 10⁻¹⁶ Ω m² in the ab plane and 23.6 along c, with a harmonic mean of 39.7.", "The mean plasma frequency is 1.23 eV for the majority spin and 1.50 eV for the minority spin, which add in squares. In these sums the two spins have 0.38 and 0.24 states per eV and atom, with root-mean-square velocities of 2.18 and 3.32 × 10⁵ m/s. With one relaxation time, the current's spin polarisation is 20%, in favour of the minority spin.", "The remaining notes are on the crystal's structure and ground state.", "Learned potentials relaxed some other structures of this formula and put them higher, and DFT didn't calculate them, so one may still be lower.", "The magnetic order is undecided, since the lowest states are too close to rank with confidence. DFT often gives a metal weak moments, outside its 4f shells, that the real one lacks, so this one's may not be real."]}, "run_times": {"this_property": ["Our DFT code, r²SCAN single point with band energies, 5 runs (16 atoms, 180 k-points, spin-polarised): from 60 s (bands at 26 k-points) to 2.0 min (bands at 320 k-points) on 16 vCPUs (AMD EPYC), summing to 8.0 min.", "BoltzTraP2, band interpolation and Boltzmann transport, 3 runs (16 atoms): from 4 s (24 bands, 26 irreducible k-points) to 8 s (25 bands, 357 irreducible k-points) on 4 vCPUs (AMD EPYC), summing to 16 s.", "Together these used 2.2 vCPU-hours."]}}